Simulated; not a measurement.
{"formula": "MnAs2O7", "space_group": "P2_1", "property": "relaxed structure and formation energy", "method": {"name": "r²SCAN+U (U = 1.7 eV on Mn)", "program": "dft", "known_error": "On oxides and halides with a U in our tests, it missed measured formation enthalpies by 0.03 eV per atom and volumes by 1% on average. Its competing phases and elements may have used one too. Put on one zero, their energies agreed within 0.13 meV per atom in nine of ten, but about one magnetic run in fifty ended in another state."}, "notes": ["A learned potential took the relaxation's first steps, and DFT finished it. No distortion of lower symmetry was looked for, except any that an order of spins or orbitals brings, so the crystal may be unstable against one.", "The hull is built from a list of measured and predicted phases of these elements, in the same method. Most of those were relaxed by a learned potential and then loosely by DFT, which in a few left the potential's cell as it was.", "The energies of the metals with a U, and of O₂, F₂ and Cl₂, each have a shift that is fitted to measured formation enthalpies.", "A label such as As1 counts that element's sites, in the structure's order.", "The formation energy is relative to Mn's fitted energy, black As (not its usual form) and O₂'s fitted energy.", "Its gap is called direct or indirect in the zone of the magnetic cell, which is twice as large as the crystal's primitive cell and folds its bands.", "In our tests on oxides, the gap in r²SCAN with a U missed measured ones by 0.5 eV on average, and was about as often too wide as too narrow.", "r²SCAN+U can choose the wrong magnetic order, or give one to a crystal that really has none."], "values": {"formation_energy_eV_per_atom": -1.466, "energy_above_hull_meV_per_atom": 15, "band_gap_eV": 2.03, "gap_is_direct": false, "least_direct_gap_eV": 2.06, "density_g_per_cm3": 4.0, "volume_Å3_per_atom": 13.14, "magnetic_order": "antiferromagnetic", "kind_of_order_is_decided_in_this_method": true, "net_moment_μB_per_formula_unit": 0.0, "dimensions_of_bonding": 3, "is_polar": true, "nearest_neighbours_Å": {"As–O": 1.66, "Mn–O": 1.88}, "neighbours": {"Mn": "6 O at 1.88 to 1.91 Å [MnO₆ octahedron, angles 82 to 98°]", "As1 and As2": "4 O at 1.66 to 1.75 Å [AsO₄ tetrahedron, angles 101 to 118°]", "O1, O2, O3, O4, O5 and O7": "1 As at 1.66 to 1.69 Å and 1 Mn at 1.88 to 1.91 Å (As–O–Mn 124 to 142°)", "O6": "2 As at 1.75 Å (120° apart)"}, "lowest_mixture_of_other_formulas": [{"formula": "MnAs2O6", "space_group": "P-31m", "share_of_atoms": 0.9, "formation_energy_eV_per_atom": -1.639, "structure_is_from": "the Materials Project"}, {"formula": "O2", "share_of_atoms": 0.1}], "energy_above_that_mixture_meV_per_atom": 10}, "structure": {"cell": {"a": 4.855, "b": 7.86, "c": 7.156, "beta": 105.8}, "sites": [["Mn", "2a", 0.2235, 0, 0.2321], ["As", "2a", 0.2201, 0.7341, 0.5991], ["As", "2a", 0.3948, 0.3258, 0.0047], ["O", "2a", 0.0748, 0.1928, 0.3297], ["O", "2a", 0.1013, 0.8433, 0.393], ["O", "2a", 0.133, 0.4687, 0.9559], ["O", "2a", 0.3061, 0.1219, 0.028], ["O", "2a", 0.3949, 0.8119, 0.1461], ["O", "2a", 0.4126, 0.886, 0.7607], ["O", "2a", 0.4189, 0.5601, 0.5899]], "relaxed_in": "r²SCAN+U (U = 1.7 eV on Mn)", "before_relaxation": {"source": "a guess, made by putting other elements into another crystal's structure, and relaxing or resizing it with learned potentials", "space_group": "P2_1", "cell": {"a": 4.865, "b": 7.953, "c": 7.09, "beta": 105.72}, "sites": [["Mn", "2a", 0.2228, 0, 0.2325], ["As", "2a", 0.2217, 0.7332, 0.5989], ["As", "2a", 0.3911, 0.3228, 0.0019], ["O", "2a", 0.0712, 0.1915, 0.3256], ["O", "2a", 0.0966, 0.8479, 0.3943], ["O", "2a", 0.1304, 0.4664, 0.9561], ["O", "2a", 0.3054, 0.1194, 0.0258], ["O", "2a", 0.396, 0.8124, 0.1503], ["O", "2a", 0.4164, 0.8829, 0.7617], ["O", "2a", 0.4219, 0.5616, 0.586]]}}, "notes_on_the_results": {"notes": ["Through its 6 O, Mn shares corners with 6 As. Through its 4 O, each As shares corners with 3 Mn and 1 As (As–O–As 120°).", "The crystal lies 15 meV per atom above another structure of this formula, one from our own calculations in space group P-1. That structure has a formation energy of −1.481 eV per atom and 13.0 Å³ per atom, and is listed with 20 atoms in its primitive cell. On its own mesh of k-points, that structure's gap is 1.9 eV in r²SCAN+U (a full calculation may find another magnetic order, and a gap that differs by about 1 eV).", "The relaxed crystal is itself among the listed phases, one built by analogy with a form of MnP₂O₇.", "Occupations of the d shells' natural orbitals, out of 1 for each spin, with U = 1.7 eV on Mn: Mn, majority 0.99 × 3, 0.47, 0.46 and minority 0.31, 0.30, 0.14, 0.12, 0.11."]}, "run_times": {"relaxation_and_ground_state": ["The learned potential PET-OMat, first guess at the structure, which DFT may not use (20 atoms): 8 s on 4 vCPUs (AMD EPYC).", "r²SCAN+U single point, 5 runs (20 atoms): from 14 s (45 k-points, light settings) to 25 s (45 k-points, spin-polarised) on 4 vCPUs (AMD EPYC), summing to 1.8 min.", "r²SCAN+U single point, 15 runs (spin-polarised): from 9 s (20 atoms, 54 k-points, light settings) to 50 s (40 atoms, 72 k-points) on 16 vCPUs (AMD EPYC), summing to 4.4 min.", "r²SCAN+U relaxation (20 atoms, 45 k-points, spin-polarised, 7 steps): 24 s on 16 vCPUs (AMD EPYC).", "r²SCAN+U single point with band energies, 3 runs (40 atoms, 72 k-points, spin-polarised): from 51 s (bands at 10 k-points) to 2.0 min (bands at 75 k-points) on 16 vCPUs (AMD EPYC), summing to 4.4 min.", "Together these used 2.6 vCPU-hours."]}}